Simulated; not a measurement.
{"formula": "Sr3LaNi2O8", "space_group": "Amm2", "property": "orbital make-up of the electronic states", "method": {"name": "r²SCAN+U (U = 2.4 eV on Ni), with Löwdin's projections of the states", "program": "our DFT code", "known_error": "In our tests on eleven compounds of Cr to Ni, VASP's U, which acts on other orbitals than our DFT code's, gave the d states 1 to 9 points more of the valence edge, in one made the lowest empty state another band's, and moved the d states' centre up by up to 0.4 eV and the anion's p down by up to 0.6 in the five where those were compared, while another choice of orbitals often changes a share by 10 to 60% of itself."}, "notes": ["Our DFT code projects the states on free atoms' orbitals, made orthogonal by Löwdin's method, and our own script averages over energy, so counts and shares are approximate.", "A shell's centre is the mean energy of the middle 80% of its filled states, over all its element's atoms, and its marks are the means around their 10% and 90% points. Its count includes its share of the bonds, so a formally empty shell has one too.", "What a shell has below the lowest energy that is counted, as in the 2s bands of N, O and F, is left out, so its count can be short.", "Energies are from the Fermi level, and states are counted down to −12 eV. A shell may have gaps between its marks, so its centre is a mean and needn't be a level. Weight in a distant band can pull a mark far out, and the centre too.", "The U lowers the filled states of the shell that it acts on and raises the empty ones, so these figures depend on its size.", "Densities of states are of both spins, and are converged to about 5%, except beside narrow peaks and in dips. Those at the Fermi level are averaged over about 0.1 eV, so beside a steep edge they take in its tail.", "The rest of the states lies in shells that aren't named, such as most elements' outer s, or in no orbital, as between the atoms. Most metals' empty p shells aren't projected on, so their neighbours' counts and shares take in part of that weight.", "The empty d shell of Sr is projected on for the shares, and not for the counts.", "The d shells of Sr and La are wide enough to take in part of the neighbours' states, so their weight in the filled states and at the Fermi level can be too high.", "The f shell of La is empty in the free atom, so its count is mixed in from other states, and its weight in the filled states and at the Fermi level depends much on the projection.", "The remaining notes are on the crystal's structure and ground state.", "r²SCAN+U can choose the wrong magnetic order, or give one to a crystal that really has none."], "caution": "The crystal's structure or ground state is in some doubt; see the notes after the results.", "structure": {"cell": {"a": 5.41, "b": 5.415, "c": 12.275}, "sites": [["Sr", "2a", 0, 0, 0], ["Sr", "2a", 0, 0, 0.2802], ["Sr", "2b", 0.5, 0, 0.4964], ["La", "2b", 0.5, 0, 0.7773], ["Ni", "2a", 0, 0, 0.6367], ["Ni", "2b", 0.5, 0, 0.1359], ["O", "2a", 0, 0, 0.4815], ["O", "2a", 0, 0, 0.797], ["O", "2b", 0.5, 0, 0.2946], ["O", "2b", 0.5, 0, 0.9748], ["O", "8f", 0.2544, 0.2455, 0.6414]], "relaxed_in": "r²SCAN+U (U = 2.4 eV on Ni)", "starting_structure": "a calculated one from the Materials Project"}, "values": {"filled_shells": {"La 5d": {"electrons_per_atom": 1.2, "centre_eV": -2.5, "lower_mark_eV": -4.9, "upper_mark_eV": -1.2}, "La 4f": {"electrons_per_atom": 0.2, "centre_eV": -1.73, "lower_mark_eV": -4.3, "upper_mark_eV": -0.7}, "Ni 3d": {"electrons_per_atom": 8.0, "centre_eV": -3.75, "lower_mark_eV": -5.3, "upper_mark_eV": -1.1}, "O 2p": {"electrons_per_atom": 5.1, "centre_eV": -2.13, "lower_mark_eV": -4.9, "upper_mark_eV": -0.7}}, "states_at_the_fermi_level_per_eV_per_atom": 0.071, "mean_states_per_eV_per_atom_in_ranges_from_the_fermi_level": {"−1.5 to 0 eV": 1.04, "−0.3 to 0 eV": 0.079, "0 to 0.3 eV": 0.071, "0 to 1.5 eV": 0.097}, "shares_at_the_fermi_level_percent": {"O 2p": 70, "Ni 3d": 23, "Sr 4d": 1, "La 5d": 1, "the rest": 5}, "states_at_the_fermi_level_per_eV_per_atom_of_its_element": {"Sr 4d": 0.005, "La 5d": 0.006, "La 4f": 0.002, "Ni 3d": 0.11, "O 2p": 0.086}}, "ground_state": {"method": "r²SCAN+U", "program": "our DFT code", "energy_above_hull_meV_per_atom": 0, "magnetic_order": "ferromagnetic", "kind_of_order_is_decided_in_this_method": false}, "notes_on_the_results": {"notes": ["Within 1.5 eV of the Fermi level the density of states, per eV and atom and averaged over about 0.1 eV, is highest (1.74) at −1.10 eV. It stays above half of that from −2.08 to −0.48 eV, which reaches beyond those 1.5 eV. Within 1.5 eV of the Fermi level it is lowest (0.044) at +0.90 eV.", "The remaining notes are on the crystal's structure and ground state.", "The magnetic order is undecided, since the lowest states are too close to rank with confidence.", "The electrons with a U may settle in several states, and this is the lowest that a search found in this cell.", "The crystal comes out as a metal with its U, which suits insulators: a U favours moments, and an order of charges or orbitals that would open a gap can be missed."]}, "run_times": {"this_property": ["Our DFT code, r²SCAN+U single point with density of states, 2 runs (14 atoms, 7×7×7 k-mesh, 2,028-point k-mesh for the density of states, spin-polarised): 2.8 to 3.1 min each on 16 vCPUs (AMD EPYC).", "Of these, the runs added for the analysis of the shells (methods run: r²SCAN+U) used 44 vCPU-minutes.", "Of these, the runs added for the analysis of the Fermi level (methods run: r²SCAN+U) used 49 vCPU-minutes.", "A calculation may also rest on runs that weren't added for it."]}}